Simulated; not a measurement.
{"formula": "Bi", "space_group": "I4/mmm", "property": "orbital make-up of the electronic states", "method": {"name": "r²SCAN+rVV10, with Löwdin's projections of the states", "program": "our DFT code", "known_error": "In our tests on 61 crystals, our DFT code and VASP agreed within 0.05 eV on a centre and 1 point on a share nine times in ten, but another choice of orbitals often changes a share by 10 to 60% of itself, and typically moves a centre by 0.1 eV, or by 0.3 for an early metal's d and 0.7 for a metal's p."}, "notes": ["Our DFT code projects the states on free atoms' orbitals, made orthogonal by Löwdin's method, and our own script averages over energy, so counts and shares are approximate.", "A shell's centre is the mean energy of the middle 80% of its filled states, over all its element's atoms, and its marks are the means around their 10% and 90% points. Its count includes its share of the bonds, so a formally empty shell has one too.", "Energies are from the Fermi level, and states are counted down to −17 eV. A shell may have gaps between its marks, so its centre is a mean and needn't be a level. Weight in a distant band can pull a mark far out, and the centre too.", "Densities of states are of both spins, and are converged to about 5%, except beside narrow peaks and in dips. Those at the Fermi level are averaged over about 0.1 eV, so beside a steep edge they take in its tail.", "The rest of the states lies in shells that aren't named, such as most elements' outer s, or in no orbital, as between the atoms.", "These states are calculated without spin–orbit coupling, which would split Bi 6p."], "caution": "The crystal's structure or ground state is in some doubt; see the notes after the results.", "structure": {"cell": {"a": 3.253, "c": 12.673}, "sites": [["Bi", "4e", 0, 0, 0.1202]], "relaxed_in": "r²SCAN+rVV10", "starting_structure": "a calculated one from the Open Quantum Materials Database"}, "values": {"filled_shells": {"Bi 6s": {"electrons_per_atom": 1.9, "centre_eV": -10.64, "lower_mark_eV": -12.5, "upper_mark_eV": -6.3}, "Bi 6p": {"electrons_per_atom": 3.1, "centre_eV": -2.41, "lower_mark_eV": -7.0, "upper_mark_eV": -0.5}}, "states_at_the_fermi_level_per_eV_per_atom": 0.48, "mean_states_per_eV_per_atom_in_ranges_from_the_fermi_level": {"−1.5 to 0 eV": 0.71, "−0.3 to 0 eV": 0.65, "0 to 0.3 eV": 0.42, "0 to 1.5 eV": 0.43}, "shares_at_the_fermi_level_percent": {"Bi 6p": 90, "Bi 6s": 8, "the rest": 2}, "states_at_the_fermi_level_per_eV_per_atom_of_its_element": {"Bi 6s": 0.038, "Bi 6p": 0.43}}, "ground_state": {"method": "r²SCAN+rVV10", "program": "our DFT code", "energy_above_hull_meV_per_atom": 79, "magnetic_order": "none"}, "notes_on_the_results": {"notes": ["Within 1.5 eV of the Fermi level the density of states, per eV and atom and averaged over about 0.1 eV, is highest (0.86) at −1.30 eV. Within 1.5 eV of the Fermi level it is lowest (0.39) at +0.55 eV.", "The remaining notes are on the crystal's structure and ground state.", "The crystal's relaxation began in space group Fmmm with 2 atoms in the primitive cell, and ended within 0.03 Å of the higher symmetry of space group I4/mmm.", "The crystal lies 79 meV per atom above another structure of this formula, a measured one (COD 9009658) in space group R-3m.", "Spin–orbit coupling takes the ground state's density of states at the Fermi level from 0.48 to 0.67 per eV per atom. So large a change may come from a sharp peak, and is then unreliable."]}, "run_times": {"this_property": ["Our DFT code, r²SCAN+rVV10 single point with density of states (2 atoms, 11×11×11 k-mesh, 21×21×21 k-mesh for the density of states): 13 s on 16 vCPUs (Intel Xeon)."]}}